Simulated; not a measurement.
{"formula": "NaPbF3", "space_group": "R3c", "property": "refractive index and optical absorption", "method": {"name": "r²SCAN by independent particles, moved to HSE06's gap, without excitons, local fields, phonons or spin–orbit coupling", "program": "dft", "known_error": "In our tests on 54 crystals with direct gaps over 1.2 eV, it missed the refractive index measured below the gap by 3% on average, while Abbe numbers were about a quarter too high, and absorption near the edge was often only half the measured."}, "notes": ["If p, d or f levels of Pb form a band edge, spin–orbit coupling mixes them, which can brighten a weak or forbidden transition, though not one that parity forbids.", "The onsets share the error of HSE06's gap. In our tests on ten halides of Tl or Pb, HSE06 without spin–orbit coupling missed the measured gap by 0.3 eV on average, either way.", "In our tests on five halides of Tl or Pb, HSE06's gap with the coupling was 0.4 to 1.0 eV narrower than the measured one.", "Coordinates of k are in the reciprocal axes of the conventional cell.", "The remaining notes are on the crystal's structure and ground state.", "Without spin–orbit coupling, the gap in r²SCAN of a halide of Tl or Pb is typically about 10% too narrow.", "With spin–orbit coupling a gap in r²SCAN is usually too narrow, so it needn't be nearer the real one than the gap without."], "caution": "Some of these results are doubtful; see the notes after them.", "structure": {"cell": {"a": 6.106, "c": 14.682}, "sites": [["Na", "6a", 0, 0, 0], ["Pb", "6a", 0, 0, 0.2235], ["F", "18b", 0.0455, 0.2927, 0.1087]], "relaxed_in": "r²SCAN", "starting_structure": "a calculated one, made by putting other elements into a structure from the Materials Project or the Crystallography Open Database and relaxing it with the learned potential PET-OMat"}, "values": {"refractive_index_at_long_wavelengths": 1.66, "electronic_permittivity": 2.77, "refractive_index_at_589_nm": 1.69, "birefringence_at_long_wavelengths": 0.005, "birefringence_at_589_nm": 0.005, "abbe_number": 35, "onset_of_direct_absorption_at_1_per_μm_eV": 6.02, "onset_above_band_gap_eV": 0.28, "onset_of_direct_absorption_at_10_per_μm_eV": 6.09, "direct_absorption_at_589_nm_per_μm": 0, "efficiency_of_an_ideal_solar_cell_0.5_μm_thick_by_direct_absorption_percent": 0.0}, "ground_state": {"method": "r²SCAN", "program": "dft", "energy_above_hull_meV_per_atom": 19, "magnetic_order": "none"}, "notes_on_the_results": {"notes": ["Every transition is moved up by 0.82 eV, which makes the least direct gap 5.78 eV, as in HSE06. The band gap in HSE06 is 5.74 eV, and without phonons nothing is absorbed between the two.", "The transition across r²SCAN's least direct gap, at the zone-boundary point k = (0, 0.5, 1), is weak: its Kane energy 2|p|²/m is 0.14 eV, as a mean over polarisations (0.21 across c and 0.00 along c). The first transition at that point whose mean Kane energy is 1 eV or more lies 0.27 eV higher.", "The polarisations' onsets lie close together: their spread, from where one reaches 1 per μm to where all do, is 0.03 eV.", "Up to 13 eV, the mean ε₂, smoothed by 0.1 eV, has peaks of 4.3 at 6.8 eV, 4.4 at 9.0 eV and 0.69 at 12.8 eV.", "Spin–orbit coupling, which is left out, narrows the least direct gap by 0.34 eV, and may move the onsets by as much."]}, "run_times": {"this_property": ["HSE06 single point with band energies, 2 runs (10 atoms, 3×3×3 k-mesh): 10 s (bands at 1 k-point) and 14 s (bands at 4 k-points) on 16 vCPUs (Intel Xeon).", "r²SCAN single point with independent-particle optics (10 atoms, 5×5×5 k-mesh, 78 bands, k·p interpolation between the k-points): 44 s on 4 vCPUs (Intel Xeon).", "r²SCAN single point with independent-particle optics (10 atoms, 5×5×5 k-mesh, 1 k-point for the optics, 21 empty bands): 18 s on 4 vCPUs (Intel Xeon).", "Together these used 11 vCPU-minutes."]}}